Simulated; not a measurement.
{"formula": "Ag2Ga2TeS3", "space_group": "C2", "property": "shifts of the vibrations at Γ with pressure", "method": {"name": "harmonic modes at Γ, from force constants by perturbation theory in r²SCAN, in cells with 2% less and more volume, with the shape and atoms relaxed", "program": "The DFT code, with our own scripts for the modes and their slopes", "known_error": "In our tests on 14 insulators without moments, half of 62 measured slopes, all under 10 cm⁻¹ per GPa, were met within 0.4, and nine in ten within 1.1."}, "notes": ["A Grüneisen parameter is −d ln ν/d ln V, and a slope is that times the frequency over the bulk modulus, both at zero pressure and 0 K.", "Under 50 cm⁻¹ neither a Grüneisen parameter nor a slope counts as a value, since a small error in the forces can change them much.", "In our tests, two codes' Grüneisen parameters differed by up to 0.15 for lines above 170 cm⁻¹, and mostly by up to 0.4 for those from 90 to 150, and none under 90 was compared. For a line near 90 cm⁻¹ that pressure softens fast, they were −5.9 and −4.4.", "Polar modes are taken at their transverse frequencies.", "The cell's angles change too, so the axes' changes needn't add up to the volume's.", "The values leave out spin–orbit coupling.", "The remaining notes are on the crystal's structure and ground state.", "r²SCAN puts Cu's and Ag's filled d levels too high, so such a compound's gap is typically 0.6 to 1.1 eV too narrow, and can close."], "structure": {"cell": {"a": 12.124, "b": 5.797, "c": 6.044, "beta": 117.53}, "sites": [["Ag", "4c", 0.143, 0, 0.8735], ["Ga", "4c", 0.1292, 0.4557, 0.3928], ["Te", "2a", 0, 0.703, 0], ["S", "2b", 0, 0.2462, 0.5], ["S", "4c", 0.2492, 0.7123, 0.7033]], "relaxed_in": "r²SCAN", "starting_structure": "a calculated one, made by putting other elements into a structure from the Materials Project or the Crystallography Open Database and relaxing it with the learned potential PET-OMat"}, "values": {"highest_mode_slope_cm-1_per_GPa": 8.6, "highest_mode_gruneisen_parameter": 1.48, "least_gruneisen_parameter_of_modes_from_50_cm-1": 0.5, "modes": [{"frequency_cm-1": 24, "symmetry": "B", "allowed_in": "Raman and infrared", "gruneisen_parameter": null, "slope_cm-1_per_GPa": null, "kinetic_energy_and_motion": "Ag 74%"}, {"frequency_cm-1": 38, "symmetry": "A", "allowed_in": "Raman and infrared", "gruneisen_parameter": null, "slope_cm-1_per_GPa": null, "kinetic_energy_and_motion": "Ag 77%"}, {"frequency_cm-1": 56, "symmetry": "A", "allowed_in": "Raman and infrared", "gruneisen_parameter": 1.0, "slope_cm-1_per_GPa": 1.0, "kinetic_energy_and_motion": "Ag 89%"}, {"frequency_cm-1": 61, "symmetry": "B", "allowed_in": "Raman and infrared", "gruneisen_parameter": 0.9, "slope_cm-1_per_GPa": 0.9, "kinetic_energy_and_motion": "Ag 53%, Ga 30%"}, {"frequency_cm-1": 85, "symmetry": "B", "allowed_in": "Raman and infrared", "gruneisen_parameter": 1.3, "slope_cm-1_per_GPa": 1.8, "kinetic_energy_and_motion": "Ag 39%, Ga 36%, Te 18%"}, {"frequency_cm-1": 89, "symmetry": "A", "allowed_in": "Raman and infrared", "gruneisen_parameter": 0.7, "slope_cm-1_per_GPa": 1.1, "kinetic_energy_and_motion": "Ag 49%, Ga 38%"}, {"frequency_cm-1": 124, "symmetry": "A", "allowed_in": "Raman and infrared", "gruneisen_parameter": 0.5, "slope_cm-1_per_GPa": 1.1, "kinetic_energy_and_motion": "Ga 35%, Te 35%, Ag 25%"}, {"frequency_cm-1": 131, "symmetry": "B", "allowed_in": "Raman and infrared", "gruneisen_parameter": 1.1, "slope_cm-1_per_GPa": 2.3, "kinetic_energy_and_motion": "Te 65%, Ag 29%"}, {"frequency_cm-1": 148, "symmetry": "B", "allowed_in": "Raman and infrared", "gruneisen_parameter": 1.7, "slope_cm-1_per_GPa": 4.3, "kinetic_energy_and_motion": "Ga 56%, Ag 21%, S 20%"}, {"frequency_cm-1": 173, "symmetry": "A", "allowed_in": "Raman and infrared", "gruneisen_parameter": 0.57, "slope_cm-1_per_GPa": 1.7, "kinetic_energy_and_motion": "Ga 62%, S 20%"}, {"frequency_cm-1": 201, "symmetry": "A", "allowed_in": "Raman and infrared", "gruneisen_parameter": 2.14, "slope_cm-1_per_GPa": 7.3, "kinetic_energy_and_motion": "S 79%"}, {"frequency_cm-1": 202, "symmetry": "B", "allowed_in": "Raman and infrared", "gruneisen_parameter": 1.28, "slope_cm-1_per_GPa": 4.4, "kinetic_energy_and_motion": "S 42%, Ga 37%, Te 19%"}, {"frequency_cm-1": 207, "symmetry": "A", "allowed_in": "Raman and infrared", "gruneisen_parameter": 1.0, "slope_cm-1_per_GPa": 3.5, "kinetic_energy_and_motion": "Ga 63%, Te 19%, S 17%"}, {"frequency_cm-1": 211, "symmetry": "B", "allowed_in": "Raman and infrared", "gruneisen_parameter": 1.5, "slope_cm-1_per_GPa": 5.4, "kinetic_energy_and_motion": "S 48%, Te 28%, Ga 20%"}, {"frequency_cm-1": 232, "symmetry": "B", "allowed_in": "Raman and infrared", "gruneisen_parameter": 1.72, "slope_cm-1_per_GPa": 6.8, "kinetic_energy_and_motion": "S 95%"}, {"frequency_cm-1": 285, "symmetry": "A", "allowed_in": "Raman and infrared", "gruneisen_parameter": 1.48, "slope_cm-1_per_GPa": 7.1, "kinetic_energy_and_motion": "S 83%, Ga 17%"}, {"frequency_cm-1": 304, "symmetry": "B", "allowed_in": "Raman and infrared", "gruneisen_parameter": 1.46, "slope_cm-1_per_GPa": 7.5, "kinetic_energy_and_motion": "S 64%, Ga 35%; stretches Ga–S"}, {"frequency_cm-1": 313, "symmetry": "A", "allowed_in": "Raman and infrared", "gruneisen_parameter": 1.46, "slope_cm-1_per_GPa": 7.8, "kinetic_energy_and_motion": "S 72%, Ga 27%; stretches Ga–S"}, {"frequency_cm-1": 337, "symmetry": "A", "allowed_in": "Raman and infrared", "gruneisen_parameter": 1.45, "slope_cm-1_per_GPa": 8.3, "kinetic_energy_and_motion": "S 82%, Ga 18%; stretches Ga–S"}, {"frequency_cm-1": 338, "symmetry": "B", "allowed_in": "Raman and infrared", "gruneisen_parameter": 1.32, "slope_cm-1_per_GPa": 7.6, "kinetic_energy_and_motion": "S 91%; stretches Ga–S"}, {"frequency_cm-1": 343, "symmetry": "B", "allowed_in": "Raman and infrared", "gruneisen_parameter": 1.48, "slope_cm-1_per_GPa": 8.6, "kinetic_energy_and_motion": "S 84%, Ga 16%; stretches Ga–S"}], "bulk_modulus_GPa": 59, "percent_change_of_axes_for_1_percent_of_volume": {"a": 0.39, "b": 0.39, "c": 0.19}}, "ground_state": {"method": "r²SCAN", "program": "dft", "energy_above_hull_meV_per_atom": 25, "magnetic_order": "none"}, "notes_on_the_results": {"notes": ["A separate calculation of its harmonic spectrum, by frozen waves, found no imaginary mode at its own wavevectors."]}, "run_times": {"this_property": ["r²SCAN relaxation in a fixed cell, 9 runs (8 atoms, 200 k-points): from 14 s (4 steps) to 22 s (5 steps) on 16 vCPUs (AMD EPYC), summing to 2.7 min.", "r²SCAN DFPT Γ-point phonons with their ground state, 4 runs (8 atoms): from 39 s (120 k-points) to 98 s (560 k-points) on 16 vCPUs (AMD EPYC), summing to 5.1 min.", "Together these used 2.1 vCPU-hours."]}}